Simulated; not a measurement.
{"formula": "LaRuGa", "space_group": "C2/m", "property": "Bader charges", "method": {"name": "r²SCAN, with Bader's analysis of the density", "program": "our DFT code", "known_error": "In our tests on over 100 crystals, our DFT code's and VASP's mean charges of an element differed by 0.01 e in the median, and by about 0.3 e at most, in perchlorates, where our DFT code's match a calculation with all the electrons."}, "notes": ["A Bader charge is not an oxidation state: in a salt it's usually smaller, and in an alloy it also counts how the atoms share the space.", "Our own script averages the atoms' charges, and gives any maximum of the density on a bond between two like atoms of a non-metal or metalloid to those atoms.", "Electrons between the atoms, as in an electride, count as an atom's unless the density has a maximum there."], "caution": "The crystal's structure or ground state is in some doubt; see the notes after the results.", "values": {"mean_charges_e": {"La": 1.22, "Ru": -1.0, "Ga": -0.22}, "mean_basin_volumes_Å3": {"La": 22.7, "Ru": 21.9, "Ga": 20.7}}, "structure": {"cell": {"a": 11.237, "b": 4.671, "c": 5.131, "beta": 104.33}, "sites": [["La", "4i", 0.1248, 0, 0.334], ["Ru", "4i", 0.1839, 0, 0.8404], ["Ga", "4i", 0.4035, 0, 0.1382]], "relaxed_in": "r²SCAN", "starting_structure": "a calculated one from the Open Quantum Materials Database"}, "ground_state": {"method": "r²SCAN", "program": "our DFT code", "energy_above_hull_meV_per_atom": 58, "magnetic_order": "none"}, "notes_on_the_results": {"notes": ["The remaining notes are on the crystal's structure and ground state.", "The crystal lies 58 meV per atom above another structure of this formula, one built by analogy with a form of LaScGa, in space group P4/nmm."]}, "run_times": {"this_property": ["Our DFT code, r²SCAN single point with Bader charges (6 atoms, 750 k-points): 86 s on 4 vCPUs (Intel Xeon)."]}}